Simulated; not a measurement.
{"formula": "CdZn3S4", "space_group": "P-43m", "property": "point defect", "of": {"defect": "Al on Zn's site"}, "method": {"name": "HSE06 supercell at one k-point, with the atoms held where r²SCAN left them after a search in PBEsol, and corrected for its size", "program": "VASP 6.6.1, with our DFT code for the band gap and the permittivities, and pydefect 0.10.1 for the correction", "known_error": "Twenty donors' levels were 0.13 eV from measured ones on average, but the eight deeper than 0.1 eV were 0.3 off and the worst 1.2."}, "notes": ["Charges from +1 to −1 were calculated, in a supercell of 48 atoms whose images lie 9.5 Å apart. There, at one mean-value k-point, away from Γ, VASP relaxed eleven defect structures with PBEsol, and then, with r²SCAN, the best at each charge that the defect held. A relaxation stops, often at its first step in the second functional, once it is predicted to gain under 4 meV more in the first or 8 meV in the second, and that gain is counted. One that runs out of steps may have up to 50 meV left. The size correction (after Kumagai and Oba) uses a static permittivity of 8.8.", "Only the nearest neighbours are listed, so longer bonds may be left out.", "The remaining notes are on the crystal's structure and ground state.", "The gap in r²SCAN is typically 20 to 30% too narrow, by our tests."], "caution": "Some of these results are doubtful; see the notes after them.", "values": {"host_band_gap_eV": 2.94, "stable_charges": [1, 0], "transition_levels": [{"charges": "+1/0", "above_valence_band_eV": 2.91, "below_conduction_band_eV": 0.03, "kind": "shallow donor"}]}, "structure": {"cell": {"a": 5.511}, "sites": [["Cd", "1a", 0, 0, 0], ["Zn", "3c", 0, 0.5, 0.5], ["S", "4e", 0.2625, 0.2625, 0.2625]], "relaxed_in": "r²SCAN", "starting_structure": "a calculated one from the Materials Project"}, "ground_state": {"method": "r²SCAN", "program": "our DFT code", "energy_above_hull_meV_per_atom": 18, "magnetic_order": "none"}, "notes_on_the_results": {"notes": ["VASP then ran HSE06 on two of the defect's structures and on the perfect cell, with the atoms held. Those are the states that were stable in r²SCAN or might become so, and the hybrid hasn't tested any other charge. The valence-band top is the perfect cell's highest level, moved by r²SCAN's step from its k-point to the true top, and the gap of 2.9 eV is HSE06's by our DFT code.", "As the Fermi level rises through the gap, the defect's charge goes from +1 to 0. (+1/0) is shallow: no deeper state of its electron was found, and a hydrogen-like model with a calculated band mass of 0.19 free-electron masses binds it by roughly 0.034 eV. No negative state was found to be stable in the gap.", "Counting from the valence-band top, the study from r²SCAN's energies, in the same gap, has (+1/0) shallow, about 0.034 eV from the conduction-band bottom by a hydrogen-like model.", "At a charge of +1, it has 4 S at 2.28 Å, where Zn had 4 S at 2.35 Å.", "A shallow level's depth isn't the hybrid's own, since the model takes its mass and permittivity from the study in r²SCAN. HSE06 often makes so wide a gap too narrow, by a few tenths of an eV or, in the widest, by over 2 eV, so levels may lie further from one edge or both than is given, and one just inside the true gap may be missed."]}, "run_times": {"this_property": ["Our DFT code, r²SCAN single point (8 atoms, 54 k-points): 9 s on 4 vCPUs (Intel Xeon).", "Our DFT code, HSE06 single point with band energies (8 atoms, 54 k-points, bands at 1 k-point): 18 s on 16 vCPUs (AMD EPYC).", "Our DFT code, r²SCAN single point with band energies (8 atoms, 108 k-points, bands at 4 k-points): 9 s on 4 vCPUs (AMD EPYC).", "Our DFT code, r²SCAN DFPT Γ-point phonons, permittivity and Born charges with their ground state (8 atoms, 5×5×5 k-mesh, further k-points of its own for the field's response): 16 s on 16 vCPUs (AMD EPYC).", "pydefect, finite-size charge corrections, 13 runs: 1 to 3 s each on 4 vCPUs (AMD EPYC), summing to 27 s.", "Its runs, timed or not, include those on the perfect crystal, and the semilocal search for the defect's structures."]}}